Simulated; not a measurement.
{"formula": "Ag2TeO3", "space_group": "P2_1/c", "property": "point defect", "of": {"defect": "interstitial O"}, "method": {"name": "r²SCAN supercell at one k-point, searched from several starting structures in PBEsol, corrected for its size, and set against HSE06's band edges", "program": "VASP 6.6.1, with our DFT code for the band edges and the permittivity, and pydefect 0.10.1 for the correction"}, "notes": ["Charges from 0 to −2 were calculated, in a supercell of 96 atoms whose images lie 11.8 Å apart. There, at one mean-value k-point, away from Γ, VASP relaxed nine defect structures with PBEsol, and then, with r²SCAN, the best at each charge that the defect held. A relaxation stops, often at its first step in the second functional, once it is predicted to gain under 4 meV more in the first or 8 meV in the second, and that gain is counted. One that runs out of steps may have up to 50 meV left. The size correction (after Kumagai and Oba) uses a static permittivity of 10.0 to 13.6 by axis.", "The band edges are HSE06's, by our DFT code, 3.1 eV apart. Aligned by the mean electrostatic potential, HSE06's valence-band top lies 0.80 eV below r²SCAN's, and its conduction-band bottom 0.32 eV above r²SCAN's, whose gap is 2.00 eV with the supercell's settings. These values leave out spin–orbit coupling, which narrows the ground state's gap by 0.03 eV. Unless it is said below, a deep level stays put while those edges move, so its depth changes by that edge's shift.", "Each charge's spin was chosen at a k-point that splits degenerate levels, and in PBEsol unless another came close there, so a higher one may be the true one. Only its likeliest places were calculated, so a lower one may have been missed. Only the nearest neighbours are listed, so longer bonds may be left out.", "The remaining notes are on the crystal's structure and ground state.", "r²SCAN puts Cu's and Ag's filled d levels too high, so such a compound's gap is typically 0.8 to 1.5 eV too narrow, and can close."], "caution": "Some of these results are doubtful; see the notes after them.", "structure": {"cell": {"a": 4.912, "b": 10.467, "c": 7.149, "beta": 93.43}, "sites": [["Ag", "4e", 0.2635, 0.0737, 0.3861], ["Ag", "4e", 0.2625, 0.7521, 0.8867], ["Te", "4e", 0.2427, 0.0978, 0.8642], ["O", "4e", 0.1409, 0.611, 0.6277], ["O", "4e", 0.2424, 0.531, 0.1799], ["O", "4e", 0.2753, 0.2377, 0.6997]], "relaxed_in": "r²SCAN", "starting_structure": "a measured one from the Crystallography Open Database"}, "values": {"stable_charges": null, "transition_levels": null, "formation_energy_with_fermi_level_at_valence_band_top_eV": null, "formation_energy_with_fermi_level_in_mid_gap_eV": null}, "ground_state": {"method": "r²SCAN", "program": "our DFT code", "energy_above_hull_meV_per_atom": 32, "magnetic_order": "none"}, "notes_on_the_results": {"notes": ["The defect's levels aren't settled, since at a charge of 0 the whole cell rearranged. Started from the same rearrangement, the perfect supercell gains nothing that matters in PBEsol, so the rearrangement is the defect's own, and reaches too far for this cell.", "The study goes on without counting those runs of the defect, so none of the numbers below is settled. As the Fermi level rises through the gap, the defect's charge goes from 0 to −1, then −2. (0/−1) lies 1.51 eV above the valence-band top and 1.61 eV below the conduction-band bottom. (−1/−2) lies 1.72 eV above the valence-band top and 1.39 eV below the conduction-band bottom.", "At a charge of −2, it has 2 Te at 2.05 to 2.18 Å and 1 Ag at 2.18 Å, and one O atom has moved 1.0 Å away from it. At a charge of −1, with one unpaired electron and 73% of the atoms' spin on one Ag and two O, it has 1 Te at 1.94 Å and 3 Ag at 2.16 to 2.34 Å, and one O atom has moved 0.9 Å away from it. At a charge of 0, it has 1 Te at 1.94 Å and 2 Ag at 2.03 to 2.34 Å, and one O atom has moved 1.3 Å away from it.", "Formation energy, not settled: 1.97 eV with the Fermi level in mid-gap (2.02 eV at the valence-band top and −0.98 eV at the conduction-band bottom), with a chemical potential, counted from the element at 0 K, of −0.84 eV for O, in equilibrium with solid TeO₂ from the Materials Project, solid Ag₁₃O₆Te (structure by analogy) and solid AgTeO₃ from the Materials Project. By these energies the crystal can't form from O₂ at 1000 K and 1 bar (−1.10 eV for O), so, of the growths that its competing phases allow, the one that needs the least of that gas is taken, whether or not it is the best. Where the energy is below zero, the defect would form until it had moved the Fermi level. These energies put the crystal 32 meV per atom above its competing phases of other formulas, so it is taken as level with them, which narrows the chemical potentials' range or fixes them.", "At a charge of 0 the defect can capture an electron from the conduction-band bottom, which frees 1.61 eV. Its luminescence isn't settled, since its levels aren't, so these numbers are only for information. The atoms then move, by 8.9 amu^½ Å in mass-weighted distance, and give 0.42 eV to phonons, so the emission peaks at 1.19 eV. Of that relaxation, 0.15 eV is the correction for the cell's size, mostly for the ions' polarisation beyond it. The motion and its forces are only those within the cell. By the forces that set off that motion, the phonons' mean energy is 67 meV, and so the Huang–Rhys factor is 6.3. That makes the band 0.40 eV wide at half its height in the cold, and 0.43 eV at 300 K. The two states' parabolas cross 0.83 eV up, which is the classical barrier to capture without light. Any error in HSE06's gap passes into these energies.", "At a charge of 0 and −2 at least one starting structure didn't settle, or rearranged the whole cell, and is left out. No run was made at a positive charge, since the search stops where PBEsol shows no level of the defect's own for more holes, so such a state isn't ruled out.", "These further numbers aren't settled. Another state at a charge of 0 isn't counted, since the whole cell rearranged. If it is counted, then by r²SCAN's own states, at 0, −1 and −2, (0/−2) lies 1.26 eV below the conduction-band bottom. The formation energy in mid-gap is then 1.54 eV, under the conditions of growth that favour the defect most."], "on_the_method": {"known_error": "This sort of defect wasn't checked systematically, but donors' levels deeper than 0.1 eV were 0.4 eV from measured ones on average, and anion vacancies' 0.6 eV; formation energies were 0.5 eV off for Schottky and Frenkel pairs, nearly all in halides, and a like calculation of neutral oxygen vacancies was 0.8 eV off."}}, "run_times": {"this_property": ["Our DFT code, r²SCAN single point (24 atoms, 36 k-points): 12 s on 4 vCPUs (AMD EPYC 9R45).", "Our DFT code, HSE06 single point with band energies (24 atoms, 45 k-points, bands at 1 k-point): 5.6 min on 16 vCPUs (AMD EPYC).", "Our DFT code, r²SCAN single point with band energies (24 atoms, 72 k-points, bands at 4 k-points): 14 s on 16 vCPUs (AMD EPYC).", "Our DFT code, r²SCAN DFPT Γ-point phonons, permittivity and Born charges with their ground state (24 atoms, 48 k-points, further k-points of its own for the field's response): 2.0 min on 16 vCPUs (Intel Xeon).", "pydefect, finite-size charge corrections, 13 runs: 2 to 6 s each on 4 vCPUs (AMD EPYC), summing to 36 s.", "Its runs, timed or not, include those on the perfect crystal, and any on an element, but not those behind its hull of competing phases."]}}